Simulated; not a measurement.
{"formula": "Bi2MnFeO6", "space_group": "P1", "property": "magnetic ordering temperature, exchange couplings and magnons", "method": {"name": "r²SCAN linear response, with a classical Monte Carlo", "program": "The DFT code and UppASD 6.0.2"}, "notes": ["These values belong to the calculated collinear order, which may well not be the real one, and another order would have others.", "The spins are turned slightly, with all the electrons free to relax, and the energy is mapped on E = −Σ J e·e over pairs of unit vectors, so a positive J favours parallel spins.", "The response leaves out the U with which the crystal was relaxed.", "The model leaves out anisotropy, which can hold a collinear order against a small gain.", "The Curie–Weiss temperature is much rougher than an ordering temperature, and can have the wrong sign where couplings compete.", "A coupling's neighbours are the number of such pairs that an atom of its first site has, on average.", "An element's sites are numbered as they come in the structure.", "The values leave out spin–orbit coupling.", "The remaining notes are on the crystal's structure and ground state.", "In our tests on oxides, the gap in r²SCAN with a U missed measured ones by 0.5 eV on average, and was about as often too wide as too narrow.", "r²SCAN+U can choose the wrong magnetic order, or give one to a crystal that really has none.", "With a U, an order of the d orbitals can distort a crystal far more than it really does."], "caution": "Some of these results are doubtful; see the notes after them.", "values": {"neel_temperature_K": null, "mean_field_temperature_K": null, "curie_weiss_temperature_K": -360, "model_keeps_the_order": false, "magnon_bandwidth_meV": null, "mean_spins_with_what_they_induce_μB": {"Mn": 3.9, "Fe": 4.79}, "chief_couplings": [{"pair": "Mn–Fe", "distance_Å": 3.82, "neighbours": 1, "spins": "parallel", "J_meV": -5.7}, {"pair": "Mn–Fe", "distance_Å": 3.85, "neighbours": 1, "spins": "opposed", "J_meV": -11.6}, {"pair": "Mn–Fe", "distance_Å": 3.85, "neighbours": 1, "spins": "opposed", "J_meV": -7.8}, {"pair": "Mn–Fe", "distance_Å": 3.96, "neighbours": 1, "spins": "parallel", "J_meV": 0.31}, {"pair": "Mn–Fe", "distance_Å": 4.19, "neighbours": 1, "spins": "opposed", "J_meV": -33.2}, {"pair": "Mn–Fe", "distance_Å": 4.23, "neighbours": 1, "spins": "opposed", "J_meV": -27.8}, {"pair": "Fe–Fe", "distance_Å": 5.42, "neighbours": 2, "spins": "opposed", "J_meV": -1.6}, {"pair": "Fe–Fe", "distance_Å": 7.78, "neighbours": 2, "spins": "parallel", "J_meV": -2.1}]}, "structure": {"cell": {"a": 5.423, "b": 5.52, "c": 5.657, "alpha": 118.34, "beta": 117.73, "gamma": 90.63}, "sites": [["Bi", "1a", 0, 0, 0], ["Bi", "1a", 0.4735, 0.4887, 0.9839], ["Mn", "1a", 0.7601, 0.3389, 0.5587], ["Fe", "1a", 0.266, 0.8263, 0.5532], ["O", "1a", 0.0568, 0.1544, 0.561], ["O", "1a", 0.0979, 0.6517, 0.1023], ["O", "1a", 0.4394, 0.1134, 0.0545], ["O", "1a", 0.5261, 0.5977, 0.6461], ["O", "1a", 0.6001, 0.1294, 0.6733], ["O", "1a", 0.9528, 0.641, 0.557]], "relaxed_in": "r²SCAN+U (U = 1.7 eV on Mn and 2.5 eV on Fe)", "starting_structure": "a calculated one from the Alexandria database"}, "ground_state": {"method": "r²SCAN+U", "program": "dft", "energy_above_hull_meV_per_atom": 29, "magnetic_order": "antiferromagnetic", "kind_of_order_is_decided_in_this_method": false}, "notes_on_the_results": {"notes": ["In this calculation it is an insulator. The moments on O1 (0.10 μB), O2 (0.13 μB) and O4 (0.15 μB) count as induced, and not as spins. Induced moments are by Hirshfeld's partitioning.", "All of one atom's couplings add up to: Mn +80.0, Fe +74.9 meV. In such a sum each counts as positive where it favours this order. The model fades them out between 7 and 14 Å, and each sum is of the faded ones, though the chief couplings are given whole. In the model, parallel spins lie 86 meV per spin above this order, with the structure held.", "Cooled in UppASD, the model ends in a spiral or canted state, 2.7 meV per spin below this order. That gain is 6.5% of the cooled state's energy. In that state the Mn–Fe pairs at 3.82 Å that are parallel in this order have a mean cosine of −0.07, and the Fe–Fe pairs at 7.78 Å that are parallel in this order have a mean cosine of −1.00.", "In a classical Monte Carlo (UppASD) the cooled state orders at 161 K, against 320 K in mean field. Since that state isn't the collinear order that was calculated, neither of its temperatures is given as a value.", "The response is on a k-mesh of 75 points, with a smearing of 0.05 eV.", "With the same couplings, quantum spins that all had one S would have mean-field and Curie–Weiss temperatures (S + 1)/S times as large as these classical ones. But the model's moments differ in size, and if the real spins do too, no such factor holds.", "For Cr, Mn, Fe and Ni, r²SCAN's couplings are usually too strong (judging by Alaei et al., arXiv:2504.15764). Classical spins order too low, which partly hides that in the temperature.", "The remaining notes are on the crystal's structure and ground state.", "The crystal's relaxation began in space group R3 with 10 atoms in the primitive cell, and didn't keep that symmetry.", "The magnetic order is in doubt, since the runs that ranked the orders may have filled the orbitals differently."]}, "run_times": {"this_property": ["r²SCAN single point (20 atoms, 60 k-points, spin-polarised, light settings): 30 s on 16 vCPUs (AMD EPYC).", "r²SCAN single point with exchange couplings (20 atoms, 75 k-points, spin-polarised): 26 min on 16 vCPUs (Intel Xeon).", "UppASD, classical Heisenberg Monte Carlo temperature scan with the model's ground state (4 spins and 366 couplings per cell, supercells of some thousands of spins): 3.5 min on 2 vCPUs (AMD EPYC).", "Together these used 7.1 vCPU-hours."]}}